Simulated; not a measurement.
{"formula": "Li7N2H", "space_group": "R-3m", "property": "spin–orbit splittings at the band edges", "method": {"name": "r²SCAN with spin–orbit coupling", "program": "dft", "known_error": "In our tests on 11 semiconductors with no atom heavier than tellurium, r²SCAN's split-off energies were typically 5% under the measured ones (in Carrier and Wei, arXiv:cond-mat/0403409), while its gaps are usually too narrow, and its spin splittings have had only one test against measurement (Sakano et al., arXiv:1205.3005)."}, "notes": ["The bands, and so the gap, were made self-consistent with spin–orbit coupling, with no atom moved.", "The crystal has an inversion, which with time reversal keeps every level twofold, so no band's spins are split.", "Coordinates of k are in the reciprocal axes of the conventional cell.", "The remaining notes are on the crystal's structure and ground state.", "The gap in r²SCAN is typically 20 to 30% too narrow, by our tests."], "values": {"r²SCAN_gap_without_the_coupling_eV": 1.17, "r²SCAN_gap_with_the_coupling_eV": 1.17, "valence_top_at": "zone-boundary point k = (0, 0, 1.5)", "conduction_bottom_at": "zone-boundary point k = (0, 0.5, 1)", "valence_spin_splitting_meV": 0, "valence_spin_splitting_coefficient_α_eV_Å": 0, "conduction_spin_splitting_meV": 0, "conduction_spin_splitting_coefficient_α_eV_Å": 0}, "structure": {"cell": {"a": 3.541, "c": 29.356}, "sites": [["Li", "3a", 0, 0, 0], ["Li", "6c", 0, 0, 0.1302], ["Li", "6c", 0, 0, 0.2757], ["Li", "6c", 0, 0, 0.4075], ["N", "6c", 0, 0, 0.0657], ["H", "3b", 0, 0, 0.5]], "relaxed_in": "r²SCAN", "starting_structure": "a calculated one from the Alexandria database"}, "ground_state": {"method": "r²SCAN", "program": "dft", "energy_above_hull_meV_per_atom": 35, "magnetic_order": "none"}, "notes_on_the_results": {"notes": ["Without the coupling, neither edge is a threefold level that lies clear of the other bands, so no split-off energy is given."]}, "run_times": {"this_property": ["r²SCAN+SOC single point with band energies (10 atoms, 100 k-points, with a search for the band edges over many further k-points): 8 s on 16 vCPUs (Intel Xeon)."]}}